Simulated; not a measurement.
{"formula": "GaAl2N3", "space_group": "Cc", "property": "self-trapping of a carrier as a small polaron", "of": {"carrier": "electron"}, "method": {"name": "r²SCAN supercell at one k-point, searched from several distortions in PBEsol, with the carrier's self-interaction avoided by taking its energy from an orbital of the distorted, neutral cell and its forces from a run with a twentieth of it, and corrected for the cell's size", "program": "VASP 6.6.1, with our DFT code for the permittivities, and pydefect 0.10.1 for the correction", "known_error": "In 34 cases in oxides and halides, of which only three were free holes, it agreed with measurement on whether a carrier traps itself."}, "notes": ["A starting distortion around a single atom was calculated for Ga and Al, and for no other element.", "Only a few of the crystal's bonds and sites were distorted, so a trap elsewhere isn't ruled out.", "The remaining notes are on the crystal's structure and ground state.", "The gap in r²SCAN is typically 20 to 30% too narrow, by our tests."], "structure": {"cell": {"a": 5.403, "b": 9.359, "c": 5.404, "beta": 109.48}, "sites": [["Ga", "4a", 0, 0.0844, 0], ["Al", "4a", 0, 0.2512, 0.4998], ["Al", "4a", 0.4993, 0.0831, 0.4998], ["N", "4a", 0.3692, 0.4123, 0.118], ["N", "4a", 0.3716, 0.245, 0.6281], ["N", "4a", 0.3837, 0.083, 0.1286]], "relaxed_in": "r²SCAN", "starting_structure": "a calculated one from the Alexandria database"}, "values": {"trapping_energy_eV": 0.0}, "ground_state": {"method": "r²SCAN", "program": "our DFT code", "energy_above_hull_meV_per_atom": 18, "magnetic_order": "none"}, "notes_on_the_results": {"notes": ["The supercell has 96 atoms, and its images lie 10.8 Å apart. In that cell, at one mean-value k-point, away from Γ, VASP relaxed four starting distortions with PBEsol, in which none bound the electron, and then the likeliest that hadn't stayed localised with r²SCAN. In r²SCAN, at that k-point, the undistorted cell's lowest empty orbital is 44% on Ga, 33% on N and 22% on Al, counting only what lies within spheres about the atoms, which would miss much of it if it is s-like.", "No self-trapped electron was found. Held on and around one Ga (one with 4 N neighbours), it costs 0.64 eV more than a free electron at the conduction-band bottom, and is on the verge of spreading out. So the trapping energy is given as 0. A large polaron, wider than the cell, isn't ruled out.", "The remaining notes are on the crystal's structure and ground state.", "Another structure of this formula, one from the Materials Project in space group Cm, lies 12 meV per atom below the crystal."]}, "run_times": {"this_property": ["Our DFT code, r²SCAN single point (12 atoms, 80 k-points): 8 s on 4 vCPUs (AMD EPYC).", "Our DFT code, r²SCAN DFPT Γ-point phonons, permittivity and Born charges with their ground state (12 atoms, 80 k-points, further k-points of its own for the field's response): 26 s on 16 vCPUs (AMD EPYC).", "pydefect, finite-size charge corrections, 2 runs: 3 to 4 s each on 4 vCPUs (AMD EPYC)."]}}